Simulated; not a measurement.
{"formula": "AmOBr", "space_group": "P4/nmm", "property": "lattice thermal conductivity", "of": {"temperature_K": 300}, "method": {"name": "the phonons' Boltzmann equation with three-phonon, four-phonon and isotope scattering but none by electrons or spins, and wave-like tunnelling between branches, on forces from r²SCAN+rVV10", "program": "The DFT code, phono3py 4.13 and FourPhonon 1.3, with our own scripts for the force constants", "known_error": "In our test on six metals, against the lattice's part in published calculations that have the electrons' scattering, three came within 15% and three were about 2 to 4 times too high, and four carbides and nitrides that we checked for their high values were 4 to 9 times too high."}, "notes": ["The conductivity is a mean over directions, for the perfect lattice as it is at 0 K, whether or not that survives to this temperature.", "The force constants were fitted to the forces in 100 randomly displaced supercells, without the long-range forces of Born charges, which need a gap.", "Across weak bonds the value is the least sure: in three layered crystals, other random supercells moved it by 11 to 24%, and the ratio of the best direction to the worst by up to 37%.", "The forces are those of the ferromagnetic state that was calculated, at 0 K. Heat that the spins carry is left out, and so is their scattering of phonons. That scattering would lower the lattice's part, above all where the spins are disordered.", "The strongest bonds set the cubic forces' share, which says little of a loosely held atom.", "The carriers' medians are weighted by the heat that each mode carries, and that of the free path needn't be the product of the other two. These medians follow whichever modes still carry the heat, so more scattering can raise them.", "The carriers' speed along a direction is only its part that way, and the figures that name no direction are of the mean.", "Branches are counted from the lowest at each wavevector.", "The phonons' mesh has 2,601 wavevectors, and a listed mode's share of the heat is that of all its equivalent wavevectors together. The modes nearest Γ also stand for the longer waves that the mesh misses, so their shares, and those of the lowest frequencies, depend on the mesh.", "Tunnelling between branches is in the conductivity, and is left out of the shares of the heat and of the medians.", "The grains' walls are taken to scatter every phonon. The values by axis within one grain include tunnelling.", "The heat capacity and the diffusivity too are the vibrations' alone.", "The supercells' electrons are smeared by 0.2 eV, which weakens any anomaly that comes from the Fermi surface.", "Am is taken as one isotope, and the defects that radioactive decay leaves in a real crystal, which lower its conductivity, are left out.", "Wavevectors q are in the reciprocal axes of the conventional cell.", "The vibrations are calculated without spin–orbit coupling, which can shift them with such heavy atoms.", "We haven't tested the vibrations of any compound of Np, Pu, Am or Cm against measurement.", "The remaining notes are on the crystal's structure and ground state.", "Nearly all the compounds of Am from which the hull is built are copies of like elements' compounds, so a missing competing phase is likelier than usual.", "A partly filled 5f shell has several states in r²SCAN, and a calculation can end in one that is up to 0.1 eV per atom above the lowest, with another gap and another ranking of the magnetic orders. In our tests against measurement, r²SCAN bound trivalent americium too weakly, by about 0.8 eV for each Am atom, and tetravalent by 0.4. So it can make americium divalent where it really isn't.", "The ground state's moments on americium are the spins alone, without the orbital moments that spin–orbit coupling brings. In trivalent americium, the usual kind, the orbital moment cancels the spin, so americium may really have no moment.", "r²SCAN+rVV10 can give a metal moments that are too large, or that the real one lacks, and can choose the wrong order."], "caution": "The crystal's structure or ground state is in some doubt; see the notes after the results.", "structure": {"origin_choice": 2, "cell": {"a": 3.941, "c": 7.945}, "sites": [["Am", "2c", 0.25, 0.25, 0.1536], ["O", "2a", 0.75, 0.25, 0], ["Br", "2c", 0.25, 0.25, 0.6502]], "relaxed_in": "r²SCAN+rVV10", "starting_structure": "a measured one from the Crystallography Open Database"}, "values": {"conductivity_W_per_m_K": 5.1, "conductivity_by_axis_W_per_m_K": {"a": 7.2, "b": 7.2, "c": 0.87}, "isotopically_pure_conductivity_W_per_m_K": 5.1, "conductivity_in_100_nm_grains_W_per_m_K": 3.9, "conductivity_by_axis_within_one_100_nm_grain_W_per_m_K": {"a": 5.6, "b": 5.6, "c": 0.67}, "frequency_below_which_heat_is_carried_in_100_nm_grains_cm-1": {"50%": 65, "90%": 350}, "percent_of_heat_by_the_lowest_three_branches_in_100_nm_grains": 66, "lattice_thermal_diffusivity_mm2_per_s": 2.8, "isochoric_heat_capacity_MJ_per_m3_K": 1.83, "heat_carriers": {"median_free_path_nm": 19, "median_speed_km_per_s": 2.0, "median_lifetime_ps": 12, "percent_of_heat_capacity_that_carries_half_the_heat": 4.7}, "heat_carriers_along_the_best_direction": {"median_speed_km_per_s": 1.6, "median_lifetime_ps": 12, "percent_of_heat_capacity_that_carries_half_the_heat": 3.3}, "heat_carriers_along_the_worst_direction": {"median_speed_km_per_s": 0.8, "median_lifetime_ps": 12, "percent_of_heat_capacity_that_carries_half_the_heat": 1.1}, "frequency_below_which_heat_is_carried_cm-1": {"50%": 56, "90%": 332}, "percent_of_heat_by_frequency_cm-1": {"0 to 50": 41, "50 to 100": 38, "100 to 150": 6, "150 to 200": 0, "200 to 250": 0, "250 to 300": 1, "300 to 350": 6, "350 to 400": 5, "over 400": 3}, "percent_of_heat_by_branch": {"1": 23, "2": 23, "3": 28, "4": 3, "5": 1, "6": 1, "7 to 18": 22}, "modes_that_carry_the_most_heat": [{"branch": 3, "at": "q = (1/17, 0, 0)", "equivalent_wavevectors": 4, "frequency_cm-1": 19, "speed_km_per_s": 3.8, "lifetime_ps": 120, "percent_of_heat": 3.4}, {"branch": 2, "at": "q = (1/17, 1/17, 0)", "equivalent_wavevectors": 4, "frequency_cm-1": 17, "speed_km_per_s": 2.3, "lifetime_ps": 240, "percent_of_heat": 2.2}, {"branch": 3, "at": "q = (1/17, 0, 1/9)", "equivalent_wavevectors": 8, "frequency_cm-1": 22, "speed_km_per_s": 3.4, "lifetime_ps": 28, "percent_of_heat": 1.1}, {"branch": 3, "at": "q = (2/17, 1/17, 1/9)", "equivalent_wavevectors": 16, "frequency_cm-1": 42, "speed_km_per_s": 3.2, "lifetime_ps": 20, "percent_of_heat": 1.1}, {"branch": 3, "at": "q = (2/17, 0, 1/9)", "equivalent_wavevectors": 8, "frequency_cm-1": 39, "speed_km_per_s": 3.3, "lifetime_ps": 29, "percent_of_heat": 0.9}, {"branch": 2, "at": "q = (1/17, 1/17, 1/9)", "equivalent_wavevectors": 8, "frequency_cm-1": 19, "speed_km_per_s": 2.2, "lifetime_ps": 52, "percent_of_heat": 0.8}, {"branch": 3, "at": "q = (2/17, 0, 0)", "equivalent_wavevectors": 4, "frequency_cm-1": 38, "speed_km_per_s": 3.5, "lifetime_ps": 40, "percent_of_heat": 0.7}, {"branch": 3, "at": "q = (2/17, 1/17, 2/9)", "equivalent_wavevectors": 16, "frequency_cm-1": 44, "speed_km_per_s": 2.8, "lifetime_ps": 18, "percent_of_heat": 0.7}], "heat_capacity_weighted_anharmonic_linewidth_percent_of_frequency": 1.5, "cubic_forces_at_classical_thermal_displacements_percent_of_harmonic": 16, "four_phonon_percent_of_heat_carrying_phonons_scattering": 13, "tunnelling_percent_of_conductivity": 2}, "ground_state": {"method": "r²SCAN+rVV10", "program": "dft", "energy_above_hull_meV_per_atom": 0, "magnetic_order": "ferromagnetic", "kind_of_order_is_decided_in_this_method": false}, "notes_on_the_results": {"notes": ["In r²SCAN+rVV10 the crystal has no gap, or one of under 0.1 eV. Heat that electrons carry, which is most of a good metal's, is left out, and so is their scattering of phonons. In our test, InAs, InSb and black phosphorus, whose calculated gaps are under 0.1 eV, came within 13% of their measured conductivities. Cu, TiC and θ-TaN came within 15% of the lattice's part in published calculations that have that scattering, but W was 4 times as high. Al was about 2 to 3.5 times as high as published even without it. TiN, HfN, TaC and NbC, which were checked for their high values, were 4 to 9 times as high as published lattice parts.", "The conductivity would be 21% higher without four-phonon scattering, and 4% lower in the relaxation-time approximation.", "Our own correction for the longest sound waves, which phono3py's mesh samples poorly, gives 5% of the conductivity.", "By the fitted force constants, the lowest optical mode at Γ is 79 cm⁻¹, moving the atoms mostly perpendicular to c, with 87% of its kinetic energy on Am and 13% on Br; and the lowest mode of the waves that double the cell, at Z, is 22 cm⁻¹, moving the atoms mostly along c, with 80% of its kinetic energy on Am and 15% on Br. Under 40 cm⁻¹ the fit can be off by tens of cm⁻¹, and can hide a weak instability. A mode can be low because its atoms are heavy, so these shares needn't show which atom is held most loosely.", "A separate calculation of its harmonic spectrum, by frozen waves, found no imaginary mode at its own wavevectors.", "The remaining notes are on the crystal's structure and ground state.", "The magnetic order is undecided, since the lowest states are too close to rank with confidence.", "r²SCAN puts the filled 5f levels of americium too high and the empty ones too low, which can close a gap, and then makes its magnetic order unreliable. Such salts are usually insulators, so the real crystal may well have a gap.", "Spin–orbit coupling takes the ground state's density of states at the Fermi level from 0.33 to 1.19 per eV per atom. So large a change may come from a sharp peak, and is then unreliable."]}, "run_times": {"this_property": ["Drawing of randomly displaced supercells: 1 s on 4 vCPUs (AMD EPYC).", "r²SCAN+rVV10 single point, 112 runs (spin-polarised): from 2.2 min (18 atoms, 42 k-points) to 20 min (30 atoms, 42 k-points) on 16 vCPUs (AMD EPYC), summing to 12 h.", "r²SCAN+rVV10 single point, with its SCF unconverged, 2 runs (spin-polarised): 7.7 min (24 atoms, 36 k-points) and 7.8 min (30 atoms, 3×3×3 k-mesh) on 16 vCPUs (AMD EPYC).", "phono3py and FourPhonon, phonon Boltzmann transport with three-phonon scattering and randomly sampled four-phonon processes, after a fit of force constants to given forces (6 atoms, 2,601 three-phonon q-points): 3.4 min on 16 vCPUs (AMD EPYC).", "Together these used 191 vCPU-hours."]}}